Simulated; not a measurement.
{"formula": "ZrNb(PO4)3", "space_group": "R3c", "property": "infrared spectrum", "method": {"name": "r²SCAN, from the harmonic vibrations at Γ and the Born charges", "program": "dft", "known_error": "In our tests of r²SCAN on 200 measured infrared and Raman lines of 41 crystals, half of the frequencies were within 1.6% and nine in ten within 7%, soft ones worst, but no intensity was compared with a measurement."}, "notes": ["By symmetry, the optical modes are 16A1 + 33E, seen in both Raman and infrared spectra; and 17A2, seen in neither.", "Only a few kinds of bond are examined in naming a mode's motion, so it may also stretch others.", "The lines are at their harmonic, transverse frequencies. Stability away from Γ wasn't calculated. Intensities are areas, averaged over directions and for a mole of the formula as it's written. A relative one has the largest as 100, and is null where symmetry forbids the line. Brackets give the direction of the field that is absorbed. Only the main shares of the kinetic energy are given.", "The remaining notes are on the crystal's structure and ground state.", "In a wide-gap oxide of Ti, V, Nb, Ta, Mo or W, the gap in r²SCAN is typically 0 to 15% below the measured edge of absorption, by our tests."], "structure": {"cell": {"a": 8.811, "c": 22.519}, "sites": [["Zr", "6a", 0, 0, -0.0022], ["Nb", "6a", 0, 0, 0.2159], ["P", "18b", 0.0584, 0.3805, 0.2749], ["O", "18b", 0.0201, 0.1954, 0.5537], ["O", "18b", 0.0463, 0.2002, 0.2653], ["O", "18b", 0.1418, 0.458, 0.6182], ["O", "18b", 0.1755, 0.4663, 0.3299]], "relaxed_in": "r²SCAN", "starting_structure": "a calculated one from the Materials Project"}, "values": {"infrared_active_lines": 49, "strongest_line_cm-1": 906, "its_intensity_km_per_mol": 6341, "total_intensity_km_per_mol": 26527, "highest_polar_longitudinal_frequency_cm-1": 1266, "lines": [{"frequency_cm-1": 46, "symmetry": "E (⊥ c)", "relative_intensity": 0, "raman_active": true, "kinetic_energy": "O 90%", "motion": "turns PO₄ groups"}, {"frequency_cm-1": 57, "symmetry": "A2", "relative_intensity": null, "raman_active": false, "kinetic_energy": "O 97%", "motion": "turns PO₄ groups"}, {"frequency_cm-1": 108, "symmetry": "E (⊥ c)", "relative_intensity": 0, "raman_active": true, "kinetic_energy": "O 89%", "motion": "turns PO₄ groups"}, {"frequency_cm-1": 113, "symmetry": "A1 (∥ c)", "relative_intensity": 0, "raman_active": true, "kinetic_energy": "O 67%, Nb 17%, Zr 16%", "motion": "turns PO₄ groups"}, {"frequency_cm-1": 126, "symmetry": "E (⊥ c)", "relative_intensity": 0, "raman_active": true, "kinetic_energy": "O 85%", "motion": "turns PO₄ groups"}, {"frequency_cm-1": 137, "symmetry": "E (⊥ c)", "relative_intensity": 0, "raman_active": true, "kinetic_energy": "O 46%, P 22%, Zr 18%", "motion": "shifts PO₄ groups"}, {"frequency_cm-1": 140, "symmetry": "A2", "relative_intensity": null, "raman_active": false, "kinetic_energy": "O 37%, P 26%, Zr 20%", "motion": "shifts PO₄ groups"}, {"frequency_cm-1": 140, "symmetry": "A1 (∥ c)", "relative_intensity": 0, "raman_active": true, "kinetic_energy": "O 56%, P 23%, Zr 17%", "motion": "shifts PO₄ groups"}, {"frequency_cm-1": 155, "symmetry": "E (⊥ c)", "relative_intensity": 0, "raman_active": true, "kinetic_energy": "O 46%, Zr 23%, P 22%"}, {"frequency_cm-1": 164, "symmetry": "A1 (∥ c)", "relative_intensity": 0, "raman_active": true, "kinetic_energy": "O 80%, P 17%"}, {"frequency_cm-1": 166, "symmetry": "A2", "relative_intensity": null, "raman_active": false, "kinetic_energy": "O 80%", "motion": "turns PO₄ groups"}, {"frequency_cm-1": 168, "symmetry": "E (⊥ c)", "relative_intensity": 2, "raman_active": true, "kinetic_energy": "O 38%, Nb 23%, P 20%"}, {"frequency_cm-1": 173, "symmetry": "A1 (∥ c)", "relative_intensity": 0, "raman_active": true, "kinetic_energy": "O 77%", "motion": "turns PO₄ groups"}, {"frequency_cm-1": 196, "symmetry": "E (⊥ c)", "relative_intensity": 0, "raman_active": true, "kinetic_energy": "O 85%", "motion": "turns PO₄ groups"}, {"frequency_cm-1": 197, "symmetry": "A2", "relative_intensity": null, "raman_active": false, "kinetic_energy": "O 77%"}, {"frequency_cm-1": 210, "symmetry": "E (⊥ c)", "relative_intensity": 1, "raman_active": true, "kinetic_energy": "O 84%", "motion": "turns PO₄ groups"}, {"frequency_cm-1": 243, "symmetry": "E (⊥ c)", "relative_intensity": 0, "raman_active": true, "kinetic_energy": "O 75%"}, {"frequency_cm-1": 247, "symmetry": "A2", "relative_intensity": null, "raman_active": false, "kinetic_energy": "O 58%, Zr 38%"}, {"frequency_cm-1": 252, "symmetry": "E (⊥ c)", "relative_intensity": 4, "raman_active": true, "kinetic_energy": "O 68%, Zr 20%"}, {"frequency_cm-1": 254, "symmetry": "A1 (∥ c)", "relative_intensity": 10, "raman_active": true, "kinetic_energy": "O 72%"}, {"frequency_cm-1": 271, "symmetry": "A2", "relative_intensity": null, "raman_active": false, "kinetic_energy": "O 49%, Nb 43%"}, {"frequency_cm-1": 277, "symmetry": "E (⊥ c)", "relative_intensity": 2, "raman_active": true, "kinetic_energy": "O 63%, Nb 20%"}, {"frequency_cm-1": 289, "symmetry": "E (⊥ c)", "relative_intensity": 12, "raman_active": true, "kinetic_energy": "O 59%, Zr 26%"}, {"frequency_cm-1": 304, "symmetry": "A1 (∥ c)", "relative_intensity": 0, "raman_active": true, "kinetic_energy": "O 75%, Zr 16%"}, {"frequency_cm-1": 306, "symmetry": "E (⊥ c)", "relative_intensity": 5, "raman_active": true, "kinetic_energy": "O 87%"}, {"frequency_cm-1": 311, "symmetry": "A1 (∥ c)", "relative_intensity": 26, "raman_active": true, "kinetic_energy": "O 81%"}, {"frequency_cm-1": 312, "symmetry": "A2", "relative_intensity": null, "raman_active": false, "kinetic_energy": "O 70%"}, {"frequency_cm-1": 313, "symmetry": "E (⊥ c)", "relative_intensity": 54, "raman_active": true, "kinetic_energy": "O 64%, Nb 20%"}, {"frequency_cm-1": 346, "symmetry": "E (⊥ c)", "relative_intensity": 1, "raman_active": true, "kinetic_energy": "O 80%", "motion": "shifts PO₄ groups"}, {"frequency_cm-1": 367, "symmetry": "A2", "relative_intensity": null, "raman_active": false, "kinetic_energy": "O 86%", "motion": "shifts PO₄ groups"}, {"frequency_cm-1": 373, "symmetry": "E (⊥ c)", "relative_intensity": 0, "raman_active": true, "kinetic_energy": "O 97%", "motion": "bends PO₄ groups"}, {"frequency_cm-1": 406, "symmetry": "E (⊥ c)", "relative_intensity": 0, "raman_active": true, "kinetic_energy": "O 97%", "motion": "bends PO₄ groups"}, {"frequency_cm-1": 411, "symmetry": "A1 (∥ c)", "relative_intensity": 0, "raman_active": true, "kinetic_energy": "O 96%", "motion": "bends PO₄ groups"}, {"frequency_cm-1": 414, "symmetry": "E (⊥ c)", "relative_intensity": 0, "raman_active": true, "kinetic_energy": "O 92%", "motion": "bends PO₄ groups"}, {"frequency_cm-1": 431, "symmetry": "A1 (∥ c)", "relative_intensity": 0, "raman_active": true, "kinetic_energy": "O 98%", "motion": "bends PO₄ groups"}, {"frequency_cm-1": 432, "symmetry": "E (⊥ c)", "relative_intensity": 0, "raman_active": true, "kinetic_energy": "O 95%", "motion": "bends PO₄ groups"}, {"frequency_cm-1": 436, "symmetry": "A2", "relative_intensity": null, "raman_active": false, "kinetic_energy": "O 92%", "motion": "bends PO₄ groups"}, {"frequency_cm-1": 443, "symmetry": "A2", "relative_intensity": null, "raman_active": false, "kinetic_energy": "O 83%", "motion": "bends PO₄ groups"}, {"frequency_cm-1": 549, "symmetry": "E (⊥ c)", "relative_intensity": 0, "raman_active": true, "kinetic_energy": "O 54%, P 44%", "motion": "bends PO₄ groups"}, {"frequency_cm-1": 558, "symmetry": "A1 (∥ c)", "relative_intensity": 0, "raman_active": true, "kinetic_energy": "O 51%, P 41%", "motion": "bends PO₄ groups"}, {"frequency_cm-1": 561, "symmetry": "E (⊥ c)", "relative_intensity": 0, "raman_active": true, "kinetic_energy": "P 51%, O 48%", "motion": "bends PO₄ groups"}, {"frequency_cm-1": 566, "symmetry": "A2", "relative_intensity": null, "raman_active": false, "kinetic_energy": "O 57%, P 43%", "motion": "bends PO₄ groups"}, {"frequency_cm-1": 576, "symmetry": "E (⊥ c)", "relative_intensity": 0, "raman_active": true, "kinetic_energy": "O 56%, P 37%", "motion": "bends PO₄ groups"}, {"frequency_cm-1": 587, "symmetry": "A2", "relative_intensity": null, "raman_active": false, "kinetic_energy": "O 54%, P 46%", "motion": "bends PO₄ groups"}, {"frequency_cm-1": 598, "symmetry": "E (⊥ c)", "relative_intensity": 0, "raman_active": true, "kinetic_energy": "O 55%, P 34%", "motion": "bends PO₄ groups"}, {"frequency_cm-1": 601, "symmetry": "A1 (∥ c)", "relative_intensity": 0, "raman_active": true, "kinetic_energy": "O 55%, P 34%", "motion": "bends PO₄ groups"}, {"frequency_cm-1": 625, "symmetry": "A1 (∥ c)", "relative_intensity": 4, "raman_active": true, "kinetic_energy": "O 58%, P 41%", "motion": "bends PO₄ groups"}, {"frequency_cm-1": 628, "symmetry": "E (⊥ c)", "relative_intensity": 0, "raman_active": true, "kinetic_energy": "O 61%, P 35%", "motion": "bends PO₄ groups"}, {"frequency_cm-1": 650, "symmetry": "E (⊥ c)", "relative_intensity": 0, "raman_active": true, "kinetic_energy": "O 64%, P 29%", "motion": "bends PO₄ groups"}, {"frequency_cm-1": 654, "symmetry": "A2", "relative_intensity": null, "raman_active": false, "kinetic_energy": "O 66%, P 27%", "motion": "bends PO₄ groups"}, {"frequency_cm-1": 906, "symmetry": "E (⊥ c)", "relative_intensity": 100, "raman_active": true, "kinetic_energy": "O 62%, P 37%", "motion": "stretches P–O antisymmetrically"}, {"frequency_cm-1": 919, "symmetry": "A1 (∥ c)", "relative_intensity": 50, "raman_active": true, "kinetic_energy": "O 63%, P 36%", "motion": "stretches P–O antisymmetrically"}, {"frequency_cm-1": 923, "symmetry": "E (⊥ c)", "relative_intensity": 0, "raman_active": true, "kinetic_energy": "O 71%, P 29%", "motion": "stretches P–O antisymmetrically"}, {"frequency_cm-1": 976, "symmetry": "E (⊥ c)", "relative_intensity": 27, "raman_active": true, "kinetic_energy": "O 72%, P 28%", "motion": "stretches P–O antisymmetrically"}, {"frequency_cm-1": 991, "symmetry": "A2", "relative_intensity": null, "raman_active": false, "kinetic_energy": "O 69%, P 31%", "motion": "stretches P–O antisymmetrically"}, {"frequency_cm-1": 1003, "symmetry": "E (⊥ c)", "relative_intensity": 10, "raman_active": true, "kinetic_energy": "O 68%, P 31%", "motion": "stretches P–O antisymmetrically"}, {"frequency_cm-1": 1080, "symmetry": "E (⊥ c)", "relative_intensity": 4, "raman_active": true, "kinetic_energy": "O 79%, P 21%", "motion": "stretches P–O"}, {"frequency_cm-1": 1086, "symmetry": "E (⊥ c)", "relative_intensity": 47, "raman_active": true, "kinetic_energy": "O 74%, P 26%", "motion": "stretches P–O"}, {"frequency_cm-1": 1091, "symmetry": "A1 (∥ c)", "relative_intensity": 28, "raman_active": true, "kinetic_energy": "O 63%, P 37%", "motion": "stretches P–O antisymmetrically"}, {"frequency_cm-1": 1099, "symmetry": "A2", "relative_intensity": null, "raman_active": false, "kinetic_energy": "O 91%", "motion": "stretches P–O"}, {"frequency_cm-1": 1104, "symmetry": "A1 (∥ c)", "relative_intensity": 3, "raman_active": true, "kinetic_energy": "O 94%", "motion": "stretches P–O"}, {"frequency_cm-1": 1108, "symmetry": "E (⊥ c)", "relative_intensity": 8, "raman_active": true, "kinetic_energy": "O 76%, P 24%", "motion": "stretches P–O"}, {"frequency_cm-1": 1120, "symmetry": "E (⊥ c)", "relative_intensity": 8, "raman_active": true, "kinetic_energy": "O 77%, P 22%", "motion": "stretches P–O"}, {"frequency_cm-1": 1191, "symmetry": "A2", "relative_intensity": null, "raman_active": false, "kinetic_energy": "O 70%, P 30%", "motion": "stretches P–O antisymmetrically"}, {"frequency_cm-1": 1228, "symmetry": "A1 (∥ c)", "relative_intensity": 7, "raman_active": true, "kinetic_energy": "O 72%, P 28%", "motion": "stretches P–O antisymmetrically"}, {"frequency_cm-1": 1287, "symmetry": "A2", "relative_intensity": null, "raman_active": false, "kinetic_energy": "O 66%, P 34%", "motion": "stretches P–O antisymmetrically"}]}, "ground_state": {"method": "r²SCAN", "program": "dft", "energy_above_hull_meV_per_atom": 0, "magnetic_order": "none"}, "notes_on_the_results": {"notes": ["The Born charges, as means over directions and each element's atoms, are 5.75 for Zr, 7.01 for Nb, 4.76 for P and −2.25 for O. A line's dipole needn't follow from the mean Born charges, since their principal values run from 3.47 to 6.06 for P and from −5.34 to −0.97 for O."]}, "run_times": {"this_property": ["r²SCAN DFPT Γ-point phonons, permittivity and Born charges with their ground state (34 atoms, 25 k-points, further k-points of its own for the field's response): 1.9 min on 16 vCPUs (AMD EPYC)."]}}